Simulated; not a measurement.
{"formula": "BaV2Cl6", "space_group": "P-31m", "property": "effective masses", "method": {"name": "r²SCAN+U+rVV10 without spin–orbit coupling or phonons, as the bare bands' conductivity masses, averaged over each edge's carriers at 300 K", "program": "The DFT code and BoltzTraP2 26.3.1"}, "notes": ["A carrier's mass is the harmonic mean over directions.", "The distance to the next band is the least at one k-point, among the states within 0.1 eV of the edge.", "A density-of-states mass is that of one band with both spins which would hold as many carriers.", "The moments are held in their order, which a real crystal may have lost at 300 K. Another order, even of nearly the same energy, can halve or double a heavy mass.", "These masses can depend strongly on the U, and with the same U two codes differed by a quarter in one of our tests. Real carriers in such a crystal may hop as small polarons, which are left out.", "The remaining notes are on the crystal's structure and ground state.", "In our tests on five chlorides and bromides, the gap in r²SCAN with a U was up to 1.5 eV too narrow.", "r²SCAN+U+rVV10 can choose the wrong magnetic order, or give one to a crystal that really has none."], "caution": "Some of these results are doubtful; see the notes after them.", "values": {"electron_mass_mₑ": 3.0, "electron_masses_by_direction_mₑ": {"in the ab plane": 3.7, "along c": 2.1}, "electron_density_of_states_mass_mₑ": 7.1, "effective_density_of_conduction_states_at_300_K_per_cm3": 4.7e+20, "conduction_bottom_at": "L", "distance_to_the_next_conduction_band_of_its_spin_eV": 0.0, "distance_to_the_conduction_bottom_of_the_other_spin_eV": 0.55, "hole_mass_mₑ": 15, "hole_masses_by_direction_mₑ": {"in the ab plane": 15, "along c": 15}, "hole_density_of_states_mass_mₑ": 16, "effective_density_of_valence_states_at_300_K_per_cm3": 1.6e+21, "valence_top_at": "M", "distance_to_the_next_valence_band_of_its_spin_eV": 0.0, "distance_to_the_valence_top_of_the_other_spin_eV": 2.58}, "structure": {"cell": {"a": 6.496, "c": 6.604}, "sites": [["Ba", "1a", 0, 0, 0], ["V", "2d", "1/3", "2/3", 0.5], ["Cl", "6k", 0.37, 0, 0.2854]], "relaxed_in": "r²SCAN+U+rVV10 (U = 1 eV on V)", "starting_structure": "a calculated one from the Alexandria database"}, "ground_state": {"method": "r²SCAN+U+rVV10", "program": "dft", "energy_above_hull_meV_per_atom": 55, "magnetic_order": "ferromagnetic", "kind_of_order_is_decided_in_this_method": false}, "notes_on_the_results": {"notes": ["The remaining notes are on the crystal's structure and ground state.", "The magnetic order is undecided, since the lowest states are too close to rank with confidence.", "The gap depends on the order: in r²SCAN+U+rVV10 and on the same k-points, another state, with opposed spins and no net moment, has a gap that is 0.14 eV wider."], "on_the_method": {"known_error": "We have no test on magnets or on bands as narrow as its holes', whose masses depend strongly on the functional and the U, and whose real carriers often hop as small polarons."}}, "run_times": {"this_property": ["r²SCAN+U+rVV10 single point with band energies, 5 runs (9 atoms, 192 k-points, spin-polarised): from 10 s (bands at 44 k-points) to 40 s (bands at 320 k-points) on 16 vCPUs (Intel Xeon), summing to 2.0 min.", "BoltzTraP2, band interpolation and Boltzmann transport (9 atoms, 10 bands, 539 irreducible k-points): 9 s on 4 vCPUs (Intel Xeon).", "Together these used 33 vCPU-minutes."]}}